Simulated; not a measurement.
{"formula": "Cs2LiCeF6", "space_group": "Fm-3m", "property": "band gap", "method": {"name": "HSE06, without phonons or spin–orbit coupling", "program": "dft", "known_error": "We have no test on such magnets, and in our tests on 44 magnetic insulators of 3d metals HSE06 missed the measured gap by 0.7 eV on average."}, "notes": ["The remaining notes are on the crystal's structure and ground state.", "r²SCAN+U can choose the wrong magnetic order, or give one to a crystal that really has none."], "caution": "The crystal's structure or ground state is in some doubt; see the notes after the results.", "structure": {"cell": {"a": 8.94}, "sites": [["Cs", "8c", 0.25, 0.25, 0.25], ["Li", "4a", 0, 0, 0], ["Ce", "4b", 0.5, 0.5, 0.5], ["F", "24e", 0.2422, 0, 0]], "relaxed_in": "r²SCAN+U (U = 1 eV on Ce)", "starting_structure": "a calculated one from the Materials Project"}, "values": {"band_gap_eV": 5.09, "gap_type": "direct", "valence_top_at": "X", "conduction_bottom_at": "X", "least_direct_gap_eV": 5.09, "sizes_of_the_largest_moments_within_atomic_spheres_μB": {"Ce": 0.93}}, "ground_state": {"method": "r²SCAN+U", "program": "dft", "energy_above_hull_meV_per_atom": 50, "band_gap_eV": 2.37, "magnetic_order": "ferromagnetic", "kind_of_order_is_decided_in_this_method": false}, "notes_on_the_results": {"notes": ["Both edges belong to the majority spin.", "The valence bands are as high at W, to within 0.01 eV.", "The remaining notes are on the crystal's structure and ground state.", "The magnetic order is undecided, since the lowest states are too close to rank with confidence."]}, "run_times": {"this_property": ["HSE06 single point with band energies (10 atoms, 4×4×4 k-mesh, bands at 1 k-point, spin-polarised): 28 s on 16 vCPUs (AMD EPYC)."]}}